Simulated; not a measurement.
{"series": "Wet etching of Si(OH)₃–C₂H₅, with 3 further water molecules", "what_changes": "the etchant", "about": "These values are gathered from the members' own records, and the series may have further members that aren't given here. A pair of members is compared in the methods that have both. The methods disagree on it if two put it in opposite orders, each by more than any stated margin, and it's otherwise too close to tell if one is within that margin. Signs are counted likewise. A percentage is null where the mean size is within the margin. Agreement between methods doesn't show that they're right.", "quantities": [{"quantity": "the free-energy barrier at 25 °C, in kJ/mol, as the largest rise from the separate reactants, their complex or an intermediate", "methods_and_checks": ["Each cluster is a free molecule, whose name gives the bond that breaks after a dash, or as atoms 1 and 2 of its SMILES, and one step's rate isn't a film's etch rate. The functionals' values are def2-TZVPD single points by PySCF 2.15.1, in SMD water unless another continuum is named, on B3LYP-D4's structures, which a learned potential proposed, and with B3LYP-D4's vibrations. Any CCSD(T) is Psi4 1.11's DLPNO, with MP2's correction to the basis limit and ωB97M-V's solvation. The separate reactants are the cluster alone, and the etchant with its waters, each at 1 mol/L but for water, which is pure. Every method's barrier is along the path whose top is the lowest found by ωB97M-V, though it may start from a minimum beside that path, and every method's highest free energy is on that same path, which needn't be the lowest by the other methods. These calculations missed their check against measurements. ωB97M-V's barriers are 13 kJ/mol (17%) off on average for molecules in water, and order 49 of 53 clearly different pairs rightly, but its differences are about as far off as the measured ones are large. Against films' etch rates it's 27 kJ/mol (30%) off for Si, Ge and their compounds, and 44 (54%) too low for metals' oxides. It orders only 24 of 35 clear pairs of films rightly, and wrongly makes nitride faster than silica in dilute HF, and Ge slower than Si in H₂O₂.", {"for": ["OH⁻", "H₃O⁺ (hydrolysis)"], "about": "Water's own path also runs in such a bath, so a barrier above water's doesn't mean that this etchant slows the step."}, {"for": ["H₃O⁺ (hydrolysis)"], "about": "H₃O⁺ has to stay beside the bond, and one of its own few waters attacks, so its barrier is probably higher than in a bath. "}], "members": [{"member": "water", "note": "Dissociative.", "ωB97M-V": 205.5, "PBE0-D3(BJ)": 192.6, "r²SCAN-D4": 178.0, "LC-ωPBE-D3(BJ)": 205.3, "CCSD(T)": 217.8, "ωB97M-V in C-PCM": 210.6}, {"member": "OH⁻", "note": "Associative.", "ωB97M-V": 137.4, "PBE0-D3(BJ)": 139.9, "r²SCAN-D4": 134.7, "LC-ωPBE-D3(BJ)": 148.3, "CCSD(T)": 140.2, "ωB97M-V in C-PCM": 135.2}, {"member": "H₃O⁺ (hydrolysis)", "note": "Dissociative.", "ωB97M-V": 171.1, "PBE0-D3(BJ)": 161.9, "r²SCAN-D4": 152.9, "LC-ωPBE-D3(BJ)": 173.4, "CCSD(T)": 179.3, "ωB97M-V in C-PCM": 166.8}, {"member": "HF", "note": "Associative. Its record lists a doubt.", "ωB97M-V": 161.6, "PBE0-D3(BJ)": 161.2, "r²SCAN-D4": 146.9, "LC-ωPBE-D3(BJ)": 165.6, "CCSD(T)": 171.3, "ωB97M-V in C-PCM": 162.4}, {"member": "F⁻", "note": "Associative.", "ωB97M-V": 171.1, "PBE0-D3(BJ)": 167.7, "r²SCAN-D4": 154.0, "LC-ωPBE-D3(BJ)": 184.8, "CCSD(T)": 172.4, "ωB97M-V in C-PCM": 166.8}, {"member": "HF₂⁻", "note": "Associative.", "ωB97M-V": 165.7, "PBE0-D3(BJ)": 167.6, "r²SCAN-D4": 147.2, "LC-ωPBE-D3(BJ)": 174.8, "CCSD(T)": 175.0, "ωB97M-V in C-PCM": 169.7}], "agreement": {"margin": 4.0, "all methods": {"on_each_member's_sign": {"agree": 6, "disagree": 0}, "on_each_pair's_order": {"agree": 9, "disagree": 2, "too_close_to_tell": 4}}, "PBE0-D3(BJ) against ωB97M-V": {"on_each_member's_sign": {"agree": 6, "disagree": 0}, "on_each_pair's_order": {"agree": 11, "disagree": 1, "too_close_to_tell": 3}, "mean_difference": -3.58, "mean_absolute_difference_as_percent_of_the_mean_size": 3.0, "mean_absolute_difference_in_changes_between_members_as_percent_of_their_mean_size": 30.3}, "r²SCAN-D4 against ωB97M-V": {"on_each_member's_sign": {"agree": 6, "disagree": 0}, "on_each_pair's_order": {"agree": 13, "disagree": 0, "too_close_to_tell": 2}, "mean_difference": -16.4, "mean_absolute_difference_as_percent_of_the_mean_size": 9.7, "mean_absolute_difference_in_changes_between_members_as_percent_of_their_mean_size": 36.5}, "LC-ωPBE-D3(BJ) against ωB97M-V": {"on_each_member's_sign": {"agree": 6, "disagree": 0}, "on_each_pair's_order": {"agree": 13, "disagree": 0, "too_close_to_tell": 2}, "mean_difference": 6.63, "mean_absolute_difference_as_percent_of_the_mean_size": 4.0, "mean_absolute_difference_in_changes_between_members_as_percent_of_their_mean_size": 26.8}, "CCSD(T) against ωB97M-V": {"on_each_member's_sign": {"agree": 6, "disagree": 0}, "on_each_pair's_order": {"agree": 11, "disagree": 0, "too_close_to_tell": 4}, "mean_difference": 7.27, "mean_absolute_difference_as_percent_of_the_mean_size": 4.3, "mean_absolute_difference_in_changes_between_members_as_percent_of_their_mean_size": 20.5}, "ωB97M-V in C-PCM against ωB97M-V": {"on_each_member's_sign": {"agree": 6, "disagree": 0}, "on_each_pair's_order": {"agree": 12, "disagree": 0, "too_close_to_tell": 3}, "mean_difference": -0.15, "mean_absolute_difference_as_percent_of_the_mean_size": 2.0, "mean_absolute_difference_in_changes_between_members_as_percent_of_their_mean_size": 20.0}}}, {"quantity": "the path's highest free energy above the separate reactants at 25 °C, in kJ/mol", "methods_and_checks": ["Each cluster is a free molecule, whose name gives the bond that breaks after a dash, or as atoms 1 and 2 of its SMILES, and one step's rate isn't a film's etch rate. The functionals' values are def2-TZVPD single points by PySCF 2.15.1, in SMD water unless another continuum is named, on B3LYP-D4's structures, which a learned potential proposed, and with B3LYP-D4's vibrations. Any CCSD(T) is Psi4 1.11's DLPNO, with MP2's correction to the basis limit and ωB97M-V's solvation. The separate reactants are the cluster alone, and the etchant with its waters, each at 1 mol/L but for water, which is pure. Every method's barrier is along the path whose top is the lowest found by ωB97M-V, though it may start from a minimum beside that path, and every method's highest free energy is on that same path, which needn't be the lowest by the other methods. These calculations missed their check against measurements. ωB97M-V's barriers are 13 kJ/mol (17%) off on average for molecules in water, and order 49 of 53 clearly different pairs rightly, but its differences are about as far off as the measured ones are large. Against films' etch rates it's 27 kJ/mol (30%) off for Si, Ge and their compounds, and 44 (54%) too low for metals' oxides. It orders only 24 of 35 clear pairs of films rightly, and wrongly makes nitride faster than silica in dilute HF, and Ge slower than Si in H₂O₂.", {"for": ["OH⁻", "H₃O⁺ (hydrolysis)"], "about": "Water's own path also runs in such a bath, so a barrier above water's doesn't mean that this etchant slows the step."}, {"for": ["H₃O⁺ (hydrolysis)"], "about": "H₃O⁺ has to stay beside the bond, and one of its own few waters attacks, so its barrier is probably higher than in a bath. "}], "members": [{"member": "water", "ωB97M-V": 205.5, "PBE0-D3(BJ)": 192.6, "r²SCAN-D4": 178.0, "LC-ωPBE-D3(BJ)": 205.3, "CCSD(T)": 217.8, "ωB97M-V in C-PCM": 210.6}, {"member": "OH⁻", "ωB97M-V": 135.6, "PBE0-D3(BJ)": 135.7, "r²SCAN-D4": 126.5, "LC-ωPBE-D3(BJ)": 148.3, "CCSD(T)": 138.0, "ωB97M-V in C-PCM": 129.6}, {"member": "H₃O⁺ (hydrolysis)", "ωB97M-V": 171.1, "PBE0-D3(BJ)": 161.9, "r²SCAN-D4": 152.9, "LC-ωPBE-D3(BJ)": 173.4, "CCSD(T)": 179.3, "ωB97M-V in C-PCM": 166.8}, {"member": "HF", "ωB97M-V": 161.6, "PBE0-D3(BJ)": 161.2, "r²SCAN-D4": 146.9, "LC-ωPBE-D3(BJ)": 165.6, "CCSD(T)": 171.3, "ωB97M-V in C-PCM": 162.4}, {"member": "F⁻", "ωB97M-V": 171.1, "PBE0-D3(BJ)": 167.7, "r²SCAN-D4": 154.0, "LC-ωPBE-D3(BJ)": 184.8, "CCSD(T)": 172.4, "ωB97M-V in C-PCM": 166.8}, {"member": "HF₂⁻", "ωB97M-V": 165.7, "PBE0-D3(BJ)": 167.6, "r²SCAN-D4": 147.2, "LC-ωPBE-D3(BJ)": 174.8, "CCSD(T)": 175.0, "ωB97M-V in C-PCM": 169.7}], "agreement": {"margin": 4.0, "all methods": {"on_each_member's_sign": {"agree": 6, "disagree": 0}, "on_each_pair's_order": {"agree": 9, "disagree": 2, "too_close_to_tell": 4}}, "PBE0-D3(BJ) against ωB97M-V": {"on_each_member's_sign": {"agree": 6, "disagree": 0}, "on_each_pair's_order": {"agree": 11, "disagree": 1, "too_close_to_tell": 3}, "mean_difference": -3.98, "mean_absolute_difference_as_percent_of_the_mean_size": 2.8, "mean_absolute_difference_in_changes_between_members_as_percent_of_their_mean_size": 27.4}, "r²SCAN-D4 against ωB97M-V": {"on_each_member's_sign": {"agree": 6, "disagree": 0}, "on_each_pair's_order": {"agree": 13, "disagree": 0, "too_close_to_tell": 2}, "mean_difference": -17.5, "mean_absolute_difference_as_percent_of_the_mean_size": 10.4, "mean_absolute_difference_in_changes_between_members_as_percent_of_their_mean_size": 27.3}, "LC-ωPBE-D3(BJ) against ωB97M-V": {"on_each_member's_sign": {"agree": 6, "disagree": 0}, "on_each_pair's_order": {"agree": 13, "disagree": 0, "too_close_to_tell": 2}, "mean_difference": 6.93, "mean_absolute_difference_as_percent_of_the_mean_size": 4.2, "mean_absolute_difference_in_changes_between_members_as_percent_of_their_mean_size": 27.6}, "CCSD(T) against ωB97M-V": {"on_each_member's_sign": {"agree": 6, "disagree": 0}, "on_each_pair's_order": {"agree": 11, "disagree": 0, "too_close_to_tell": 4}, "mean_difference": 7.2, "mean_absolute_difference_as_percent_of_the_mean_size": 4.3, "mean_absolute_difference_in_changes_between_members_as_percent_of_their_mean_size": 20.3}, "ωB97M-V in C-PCM against ωB97M-V": {"on_each_member's_sign": {"agree": 6, "disagree": 0}, "on_each_pair's_order": {"agree": 12, "disagree": 0, "too_close_to_tell": 3}, "mean_difference": -0.783, "mean_absolute_difference_as_percent_of_the_mean_size": 2.4, "mean_absolute_difference_in_changes_between_members_as_percent_of_their_mean_size": 22.3}}}, {"quantity": "the free energy of the whole reaction with the neutral reagent, between separate molecules with no explicit water at 25 °C, in kJ/mol", "methods_and_checks": ["Each cluster is a free molecule, whose name gives the bond that breaks after a dash, or as atoms 1 and 2 of its SMILES, and one step's rate isn't a film's etch rate. The functionals' values are def2-TZVPD single points by PySCF 2.15.1, in SMD water unless another continuum is named, on B3LYP-D4's structures, which a learned potential proposed, and with B3LYP-D4's vibrations. Any CCSD(T) is Psi4 1.11's DLPNO, with MP2's correction to the basis limit and ωB97M-V's solvation. The separate reactants are the cluster alone, and the etchant with its waters, each at 1 mol/L but for water, which is pure.", "Against eight measured equilibria, ωB97M-V's net reactions are 28 kJ/mol (109%) too favourable for the four in which HF replaces a borate's OH, and 6 (47%) off on average for the rest.", {"for": ["HF"], "about": "Against the NBS tables (Wagman et al., J. Phys. Chem. Ref. Data 11, Suppl. 2, 1982), ωB97M-V in SMD hydrates a lone HF 14 kJ/mol (43%) too weakly, and a water 4 kJ/mol (16%) too strongly, which by itself makes the side with HF too high."}], "members": [{"member": "water", "ωB97M-V": -106.8, "PBE0-D3(BJ)": -101.6, "r²SCAN-D4": -111.6, "LC-ωPBE-D3(BJ)": -101.7, "CCSD(T)": -107.7, "ωB97M-V in C-PCM": -113.2}, {"member": "HF", "ωB97M-V": -141.0, "PBE0-D3(BJ)": -134.4, "r²SCAN-D4": -147.9, "LC-ωPBE-D3(BJ)": -134.8, "CCSD(T)": -142.8, "ωB97M-V in C-PCM": -145.0}], "agreement": {"margin": 4.0, "all methods": {"on_each_member's_sign": {"agree": 2, "disagree": 0}, "on_each_pair's_order": {"agree": 1, "disagree": 0}}, "PBE0-D3(BJ) against ωB97M-V": {"on_each_member's_sign": {"agree": 2, "disagree": 0}, "on_each_pair's_order": {"agree": 1, "disagree": 0}, "mean_difference": 5.9, "mean_absolute_difference_as_percent_of_the_mean_size": 4.8, "mean_absolute_difference_in_changes_between_members_as_percent_of_their_mean_size": 4.1}, "r²SCAN-D4 against ωB97M-V": {"on_each_member's_sign": {"agree": 2, "disagree": 0}, "on_each_pair's_order": {"agree": 1, "disagree": 0}, "mean_difference": -5.85, "mean_absolute_difference_as_percent_of_the_mean_size": 4.7, "mean_absolute_difference_in_changes_between_members_as_percent_of_their_mean_size": 6.1}, "LC-ωPBE-D3(BJ) against ωB97M-V": {"on_each_member's_sign": {"agree": 2, "disagree": 0}, "on_each_pair's_order": {"agree": 1, "disagree": 0}, "mean_difference": 5.65, "mean_absolute_difference_as_percent_of_the_mean_size": 4.6, "mean_absolute_difference_in_changes_between_members_as_percent_of_their_mean_size": 3.2}, "CCSD(T) against ωB97M-V": {"on_each_member's_sign": {"agree": 2, "disagree": 0}, "on_each_pair's_order": {"agree": 1, "disagree": 0}, "mean_difference": -1.35, "mean_absolute_difference_as_percent_of_the_mean_size": 1.1, "mean_absolute_difference_in_changes_between_members_as_percent_of_their_mean_size": 2.6}, "ωB97M-V in C-PCM against ωB97M-V": {"on_each_member's_sign": {"agree": 2, "disagree": 0}, "on_each_pair's_order": {"agree": 1, "disagree": 0}, "mean_difference": -5.2, "mean_absolute_difference_as_percent_of_the_mean_size": 4.2, "mean_absolute_difference_in_changes_between_members_as_percent_of_their_mean_size": 7.0}}}]}